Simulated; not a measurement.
{"formula": "Na2MnFeO4", "space_group": "P2/m", "property": "relaxed structure and formation energy", "method": {"name": "r²SCAN+U (U = 1.7 eV on Mn and 2.5 eV on Fe)", "program": "dft", "known_error": "On oxides and halides with a U in our tests, it missed measured formation enthalpies by 0.03 eV per atom and volumes by 1% on average. Its competing phases and elements may have used any of our builds. Put on one zero, their energies agreed within 0.13 meV per atom in nine of ten, but about one magnetic run in fifty ended in another state."}, "notes": ["A learned potential took the relaxation's first steps, and DFT finished it. No distortion of lower symmetry was looked for, except any that an order of spins or orbitals brings, so the crystal may be unstable against one.", "The hull is built from a list of measured and predicted phases of these elements, in the same method. Most of those were relaxed by a learned potential and then loosely by DFT, which in a few left the potential's cell as it was.", "The energies of the metals with a U, and of O₂, F₂ and Cl₂, each have a shift that is fitted to measured formation enthalpies.", "A label such as Na1 counts that element's sites, in the structure's order.", "The formation energy is relative to bcc Na, Mn's fitted energy, Fe's fitted energy and O₂'s fitted energy.", "Our list of phases has no other structure of this formula, so none was compared.", "Its gap is called direct or indirect in the zone of the magnetic cell, which is twice as large as the crystal's primitive cell and folds its bands.", "In our tests on oxides, the gap in r²SCAN with a U missed measured ones by 0.5 eV on average, and was about as often too wide as too narrow.", "r²SCAN+U can choose the wrong magnetic order, or give one to a crystal that really has none."], "caution": "Some of these results are doubtful; see the notes after them.", "values": {"formation_energy_eV_per_atom": -1.898, "energy_above_hull_meV_per_atom": 25, "band_gap_eV": 0.51, "gap_is_direct": true, "least_direct_gap_eV": 0.51, "density_g_per_cm3": 4.33, "volume_Å3_per_atom": 10.59, "magnetic_order": "antiferromagnetic", "kind_of_order_is_decided_in_this_method": false, "net_moment_μB_per_formula_unit": 0.0, "dimensions_of_bonding": 3, "is_polar": false, "nearest_neighbours_Å": {"Mn–O": 1.92, "Fe–O": 1.98, "Na–O": 2.32}, "neighbours": {"Na1": "6 O (2 at 2.32 and 4 at 2.38 Å) [NaO₆ octahedron, angles 79 to 101°]", "Na2": "6 O (4 at 2.36 and 2 at 2.38 Å) [NaO₆ octahedron, angles 80 to 100°]", "Mn": "6 O (2 at 1.92 and 4 at 2.11 Å) [MnO₆ octahedron, angles 85 to 95°]", "Fe": "6 O (2 at 1.98 and 4 at 2.10 Å) [FeO₆ octahedron, angles 84 to 96°]", "O1": "1 Fe at 1.98 Å, 2 Mn at 2.11 Å and 3 Na (1 at 2.32 and 2 at 2.36 Å)", "O2": "1 Mn at 1.92 Å, 2 Fe at 2.10 Å and 3 Na at 2.38 Å"}, "shortest_distances_of_other_pairs_Å": {"Na–Na": 3.0, "Mn–Fe": 3.0, "Mn–Mn": 3.1, "Fe–Fe": 3.1, "Na–Mn": 3.18, "Na–Fe": 3.18}, "lowest_mixture_of_other_formulas": [{"formula": "NaFeO2", "space_group": "R-3m", "share_of_atoms": 0.5, "formation_energy_eV_per_atom": -1.797, "structure_is_from": "the Materials Project"}, {"formula": "NaMnO2", "space_group": "Pmmn", "share_of_atoms": 0.5, "formation_energy_eV_per_atom": -2.05, "structure_is_from": "the Materials Project"}], "energy_above_that_mixture_meV_per_atom": 25}, "structure": {"cell": {"a": 5.146, "b": 3.095, "c": 5.549, "beta": 106.58}, "sites": [["Na", "1a", 0, 0, 0], ["Na", "1e", 0.5, 0.5, 0], ["Mn", "1f", 0, 0.5, 0.5], ["Fe", "1g", 0.5, 0, 0.5], ["O", "2m", 0.2434, 0, 0.7074], ["O", "2n", 0.2536, 0.5, 0.3035]], "relaxed_in": "r²SCAN+U (U = 1.7 eV on Mn and 2.5 eV on Fe)", "before_relaxation": {"source": "a calculated one from the Alexandria database", "space_group": "P2/m", "cell": {"a": 5.216, "b": 3.134, "c": 5.65, "beta": 106.49}, "sites": [["Na", "1a", 0, 0, 0], ["Na", "1e", 0.5, 0.5, 0], ["Mn", "1f", 0, 0.5, 0.5], ["Fe", "1g", 0.5, 0, 0.5], ["O", "2m", 0.245, 0, 0.7079], ["O", "2n", 0.2575, 0.5, 0.3049]]}}, "notes_on_the_results": {"notes": ["Through its 6 O, Na1 shares edges with 6 Na, 4 Mn and 2 Fe, and corners with 6 Fe. Through its 6 O, Na2 shares edges with 6 Na, 2 Mn and 4 Fe, and corners with 6 Mn. Through its 6 O, Mn shares edges with 6 Na, 2 Mn and 4 Fe, and corners with 6 Na. Through its 6 O, Fe shares edges with 6 Na, 4 Mn and 2 Fe, and corners with 6 Na.", "The magnetic order is undecided, since the lowest states are too close to rank with confidence.", "The gap depends on the order: in r²SCAN+U and on the same k-points, another state, with a net moment of 1.0 μB per formula unit, has a gap that is 0.24 eV narrower.", "Occupations of the d shells' natural orbitals, out of 1 for each spin, with U = 2.5 eV on Fe and 1.7 eV on Mn: Mn, majority 1.00 × 2, 0.99, 0.98, 0.48 and minority 0.24, 0.17, 0.08, 0.07, 0.05; Fe, majority 1.00 × 3, 0.99 × 2 and minority 0.27, 0.25, 0.12 × 2, 0.07.", "The electrons with a U may settle in several states, and this is the lowest that a search found in this cell."]}, "run_times": {"relaxation_and_ground_state": ["The learned potential PET-OMat, first guess at the structure, which DFT may not use (8 atoms): 9 s on 4 vCPUs (AMD EPYC).", "r²SCAN+U single point, 20 runs (spin-polarised): from 9 s (16 atoms, 36 k-points, light settings) to 1.9 min (8 atoms, 120 k-points) on 4 vCPUs (Intel Xeon), summing to 9.9 min.", "r²SCAN+U single point, 4 runs (spin-polarised): from 10 s (16 atoms, 64 k-points, light settings) to 28 s (32 atoms, 32 k-points, light settings) on 16 vCPUs (Intel Xeon), summing to 69 s.", "r²SCAN+U search for the lowest filling of the orbitals, 3 runs (spin-polarised, light settings): from 15 s (16 atoms, 18 k-points) to 2.8 min (8 atoms, 45 k-points) on 4 vCPUs (Intel Xeon), summing to 3.4 min.", "r²SCAN+U relaxation, 4 runs (spin-polarised, 7 steps): from 15 s (8 atoms, 240 k-points) to 21 s (8 atoms, 210 k-points) on 16 vCPUs (Intel Xeon), summing to 73 s.", "r²SCAN+U single point (8 atoms, 120 k-points, spin-polarised): 75 s on 4 vCPUs (Intel Xeon).", "r²SCAN+U single point with band energies, 3 runs (16 atoms, 216 k-points, spin-polarised): from 14 s (bands at 22 k-points) to 25 s (bands at 219 k-points) on 16 vCPUs (Intel Xeon), summing to 56 s.", "Together these used 1.9 vCPU-hours."]}}